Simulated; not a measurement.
{"formula": "Ni3Fe4(PO4)6", "space_group": "P-1", "property": "magnetic ordering temperature, exchange couplings and magnons", "method": {"name": "r²SCAN+U (U = 2.4 eV on Ni and 2.5 eV on Fe) fit to collinear orders' energies, with a classical Monte Carlo", "program": "The DFT code and UppASD 6.0.2", "known_error": "On oxides and fluorides with a U it was mostly too low, and came within a quarter of the measured ordering temperature for 7 of 9 in our first test but only 1 of 11 in a second, where it gave 0.1 to 2 times the measured one, and it was far too high for a ferromagnetic iodide."}, "notes": ["The couplings are from the energies of collinear orders, with the relaxed crystal held. 107 runs were made, in cells of up to 74 atoms. The k-meshes have 12 to 36 points.", "The magnons are from linear spin-wave theory without anisotropy.", "The Curie–Weiss temperature is much rougher than an ordering temperature, and can have the wrong sign where couplings compete.", "A coupling's neighbours are the number of such pairs that an atom of its first site has, on average.", "With a U the couplings and magnons may still be too strong. Classical spins order too low, which can hide that in the temperature.", "An element's sites are numbered as they come in the structure.", "The remaining notes are on the crystal's structure and ground state.", "In our tests on oxides, the gap in r²SCAN with a U missed measured ones by 0.5 eV on average, and was about as often too wide as too narrow.", "r²SCAN+U can choose the wrong magnetic order, or give one to a crystal that really has none."], "structure": {"cell": {"a": 6.327, "b": 7.929, "c": 9.201, "alpha": 104.43, "beta": 108.68, "gamma": 101.24}, "sites": [["Ni", "1a", 0, 0, 0], ["Ni", "2i", 0.2663, 0.8023, 0.2738], ["Fe", "2i", 0.0489, 0.7252, 0.5256], ["Fe", "2i", 0.3902, 0.4521, 0.1202], ["P", "2i", 0.0909, 0.5951, 0.8342], ["P", "2i", 0.2355, 0.1458, 0.7758], ["P", "2i", 0.3974, 0.2254, 0.375], ["O", "2i", 0.022, 0.1907, 0.6692], ["O", "2i", 0.0614, 0.552, 0.6534], ["O", "2i", 0.1177, 0.7876, 0.9246], ["O", "2i", 0.1269, 0.5331, 0.1624], ["O", "2i", 0.2138, 0.9467, 0.7096], ["O", "2i", 0.2347, 0.1939, 0.9508], ["O", "2i", 0.2468, 0.2697, 0.4695], ["O", "2i", 0.2733, 0.0395, 0.2367], ["O", "2i", 0.3066, 0.5338, 0.914], ["O", "2i", 0.3684, 0.7736, 0.5002], ["O", "2i", 0.4541, 0.3695, 0.2982], ["O", "2i", 0.4631, 0.2628, 0.778]], "relaxed_in": "r²SCAN+U (U = 2.4 eV on Ni and 2.5 eV on Fe)", "starting_structure": "a measured one from the Crystallography Open Database"}, "values": {"neel_temperature_K": 52, "mean_field_temperature_K": 79, "curie_weiss_temperature_K": -91, "model_keeps_the_order": true, "magnon_bandwidth_meV": 11, "fastest_magnon_speed_km_per_s": 4.1, "slowest_magnon_speed_km_per_s": 2.1, "mean_spins_with_what_they_induce_μB": {"Ni1": 2.0, "Ni2": 2.0, "Fe1": 5.0, "Fe2": 5.0}, "chief_couplings": [{"pair": "Fe2–Fe2", "distance_Å": 3.13, "neighbours": 1, "spins": "parallel", "J_meV": 0.84}, {"pair": "Fe2–Fe2", "distance_Å": 5.02, "neighbours": 1, "spins": "opposed", "J_meV": 0.08}, {"pair": "Fe2–Fe2", "distance_Å": 6.33, "neighbours": 2, "spins": "opposed", "J_meV": -2.11}, {"pair": "Fe2–Fe2", "distance_Å": 6.49, "neighbours": 1, "spins": "parallel", "J_meV": -0.09}, {"pair": "Ni2–Fe2", "distance_Å": 3.15, "neighbours": 1, "spins": "opposed", "J_meV": -0.45}, {"pair": "Ni2–Fe2", "distance_Å": 4.23, "neighbours": 1, "spins": "parallel", "J_meV": -0.13}, {"pair": "Ni2–Fe2", "distance_Å": 5.24, "neighbours": 1, "spins": "parallel", "J_meV": -0.32}, {"pair": "Ni2–Fe2", "distance_Å": 5.65, "neighbours": 1, "spins": "parallel", "J_meV": -0.71}, {"pair": "Ni2–Fe2", "distance_Å": 6.28, "neighbours": 1, "spins": "opposed", "J_meV": -2.14}, {"pair": "Ni2–Fe1", "distance_Å": 3.17, "neighbours": 1, "spins": "opposed", "J_meV": -1.55}, {"pair": "Ni2–Fe1", "distance_Å": 4.62, "neighbours": 1, "spins": "parallel", "J_meV": 0.15}, {"pair": "Ni2–Fe1", "distance_Å": 4.82, "neighbours": 1, "spins": "opposed", "J_meV": 0.07}, {"pair": "Ni2–Fe1", "distance_Å": 4.98, "neighbours": 1, "spins": "parallel", "J_meV": 0.07}, {"pair": "Ni2–Fe1", "distance_Å": 5.28, "neighbours": 1, "spins": "parallel", "J_meV": 0.03}, {"pair": "Ni2–Fe1", "distance_Å": 6.9, "neighbours": 1, "spins": "parallel", "J_meV": -0.08}, {"pair": "Fe1–Fe1", "distance_Å": 3.39, "neighbours": 1, "spins": "opposed", "J_meV": -7.0}, {"pair": "Fe1–Fe1", "distance_Å": 4.63, "neighbours": 1, "spins": "parallel", "J_meV": -0.62}, {"pair": "Fe1–Fe1", "distance_Å": 6.33, "neighbours": 2, "spins": "opposed", "J_meV": -3.47}, {"pair": "Ni1–Ni2", "distance_Å": 3.45, "neighbours": 2, "spins": "opposed", "J_meV": -2.15}, {"pair": "Ni1–Ni2", "distance_Å": 5.9, "neighbours": 2, "spins": "parallel", "J_meV": 0.06}, {"pair": "Ni1–Ni2", "distance_Å": 6.08, "neighbours": 2, "spins": "parallel", "J_meV": -0.39}, {"pair": "Ni1–Ni2", "distance_Å": 6.38, "neighbours": 2, "spins": "parallel", "J_meV": -0.06}, {"pair": "Ni1–Fe2", "distance_Å": 3.6, "neighbours": 2, "spins": "opposed", "J_meV": -3.24}, {"pair": "Ni1–Fe2", "distance_Å": 5.57, "neighbours": 2, "spins": "parallel", "J_meV": -0.33}, {"pair": "Ni1–Fe2", "distance_Å": 5.79, "neighbours": 2, "spins": "opposed", "J_meV": -0.17}, {"pair": "Ni1–Fe2", "distance_Å": 5.93, "neighbours": 2, "spins": "parallel", "J_meV": -0.5}, {"pair": "Fe1–Fe2", "distance_Å": 4.3, "neighbours": 1, "spins": "opposed", "J_meV": -0.29}, {"pair": "Fe1–Fe2", "distance_Å": 4.69, "neighbours": 1, "spins": "parallel", "J_meV": -0.29}, {"pair": "Fe1–Fe2", "distance_Å": 5.18, "neighbours": 1, "spins": "opposed", "J_meV": -4.53}, {"pair": "Fe1–Fe2", "distance_Å": 5.36, "neighbours": 1, "spins": "opposed", "J_meV": -1.48}, {"pair": "Fe1–Fe2", "distance_Å": 6.22, "neighbours": 1, "spins": "opposed", "J_meV": -2.45}, {"pair": "Fe1–Fe2", "distance_Å": 6.28, "neighbours": 1, "spins": "parallel", "J_meV": -1.31}, {"pair": "Fe1–Fe2", "distance_Å": 6.3, "neighbours": 1, "spins": "opposed", "J_meV": -2.72}, {"pair": "Ni1–Fe1", "distance_Å": 4.5, "neighbours": 2, "spins": "parallel", "J_meV": 0.09}, {"pair": "Ni1–Fe1", "distance_Å": 5.73, "neighbours": 2, "spins": "parallel", "J_meV": 0.04}, {"pair": "Ni1–Fe1", "distance_Å": 5.77, "neighbours": 2, "spins": "opposed", "J_meV": -0.38}, {"pair": "Ni1–Fe1", "distance_Å": 6.41, "neighbours": 2, "spins": "opposed", "J_meV": -0.14}, {"pair": "Ni2–Ni2", "distance_Å": 6.33, "neighbours": 2, "spins": "opposed", "J_meV": -0.21}]}, "ground_state": {"method": "r²SCAN+U", "program": "dft", "energy_above_hull_meV_per_atom": 0, "magnetic_order": "antiferromagnetic"}, "notes_on_the_results": {"notes": ["They are fitted to E = −Σ J e·e over pairs of unit vectors, so a positive J favours parallel spins. There are 56 couplings, out to 7.5 Å, which take in those of longer bonds. Of the couplings, 18 are too small to tell from none, and taken as none. The fit has no separate term for one bond within that reach. The fit misses the energies by 0.04 meV per spin, where those energies span 18 meV per spin.", "All of one atom's couplings add up to: Ni1 +9.96, Ni2 +5.28, Fe1 +25.5, Fe2 +18.8 meV. In such a sum each counts as positive where it favours this order. In the model, parallel spins lie 18 meV per spin above this order, with the structure held.", "In the model this order is stable against every small turn, so no spiral, canting or other order lies lower.", "With the same couplings, quantum spins that all had one S would have mean-field and Curie–Weiss temperatures (S + 1)/S times as large as these classical ones. But the model's moments differ in size, and if the real spins do too, no such factor holds."]}, "run_times": {"this_property": ["r²SCAN+U single point, 107 runs (spin-polarised): from 16 s (37 atoms, 36 k-points) to 1.8 min (74 atoms, 18 k-points) on 16 vCPUs (AMD EPYC), summing to 75 min.", "UppASD, classical Heisenberg Monte Carlo temperature scan with the model's ground state and spin waves (14 spins and 142 couplings per cell, supercells of some thousands of spins): 22 s on 16 vCPUs (AMD EPYC).", "Together these used 20 vCPU-hours."]}}